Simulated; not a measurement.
{"formula": "Ti6MnFe5", "space_group": "Immm", "property": "relaxed structure and formation energy", "method": {"name": "r²SCAN", "program": "dft", "known_error": "On alloys and other crystals with few anions or none in our tests, it missed measured formation enthalpies by 0.05 eV per atom and volumes by 1.5% on average. Its competing phases and elements may have used any of our builds. Put on one zero, their energies agreed within 0.13 meV per atom in nine of ten, but about one magnetic run in fifty ended in another state."}, "notes": ["A learned potential took the relaxation's first steps, and DFT finished it. No distortion of lower symmetry was looked for, except any that an order of spins or orbitals brings, so the crystal may be unstable against one.", "The hull is built from a list of measured and predicted phases of these elements, in the same method. Most of those were relaxed by a learned potential and then loosely by DFT, which in a few left the potential's cell as it was.", "In our tests the cohesive energies of 22 transition metals missed by 0.4 eV per atom on average, and a compound carries its elements' errors in proportion.", "The states at the Fermi level are averaged over about 0.1 eV.", "A label such as Ti1 counts that element's sites, in the structure's order.", "The formation energy is relative to ω-Ti (lower in r²SCAN than its usual form), antiferromagnetic δ-Mn (lower in r²SCAN than its usual form) and ferromagnetic bcc Fe.", "r²SCAN puts the magnetic metals Cr, Fe and Co too low in energy beside many of their compounds, so one that has been made can seem unstable, most of all where that element is among its competing phases. In our tests, the formation energies of CoSb, Co₂P, Zr₂Co, HfCo₂, FeGe, FeSi and Cr₃Si lay about 0.1 to 0.2 eV per atom above measured ones, but those of Pt's alloys with Cr or Fe (CrPt₃, FePt, FePt₃ and Fe₃Pt) lay about as far below."], "values": {"formation_energy_eV_per_atom": -0.215, "energy_above_hull_meV_per_atom": 0, "cohesive_energy_eV_per_atom": 4.77, "band_gap_eV": 0.0, "states_at_fermi_level_per_eV_per_atom": 0.22, "unenhanced_sommerfeld_coefficient_mJ_per_K2_per_mol_of_atoms": 0.53, "density_g_per_cm3": 6.76, "volume_Å3_per_atom": 12.71, "magnetic_order": "none", "dimensions_of_bonding": 3, "is_polar": false, "nearest_neighbours_Å": {"Ti–Fe": 2.54, "Ti–Mn": 2.54}, "neighbours": {"Ti1": "2 Mn at 2.54 Å, 6 Fe at 2.55 Å and 6 Ti (1 at 2.92, 4 at 2.93 and 1 at 2.96 Å)", "Ti2": "1 Mn at 2.54 Å, 7 Fe (4 at 2.54 and 3 at 2.55 Å) and 6 Ti (3 at 2.93 and 3 at 2.95 Å)", "Mn": "8 Ti at 2.54 Å and 6 Fe (2 at 2.94 and 4 at 2.95 Å)", "Fe1": "8 Ti (4 at 2.54 and 4 at 2.55 Å), 2 Mn at 2.94 Å and 4 Fe at 2.94 Å", "Fe2": "8 Ti (6 at 2.54 and 2 at 2.55 Å), 4 Fe (2 at 2.93 and 2 at 2.94 Å) and 2 Mn at 2.95 Å", "Fe3": "8 Ti at 2.55 Å and 6 Fe (2 at 2.93 and 4 at 2.94 Å)"}, "lowest_mixture_of_other_formulas": [{"formula": "TiFe", "space_group": "Pm-3m", "share_of_atoms": 0.833, "formation_energy_eV_per_atom": -0.228, "structure_is_from": "the Materials Project"}, {"formula": "TiMn", "space_group": "Pm-3m", "share_of_atoms": 0.167, "formation_energy_eV_per_atom": -0.124, "structure_is_by_analogy": true}], "energy_above_that_mixture_meV_per_atom": -4}, "structure": {"cell": {"a": 4.158, "b": 5.881, "c": 12.475}, "sites": [["Ti", "4g", 0, 0.2485, 0], ["Ti", "8l", 0, 0.2508, 0.334], ["Mn", "2b", 0, 0.5, 0.5], ["Fe", "2c", 0.5, 0.5, 0], ["Fe", "4i", 0, 0, 0.1678], ["Fe", "4j", 0.5, 0, 0.3332]], "relaxed_in": "r²SCAN", "before_relaxation": {"source": "a guess, made by putting other elements into a known structure and scaling its cell", "space_group": "Immm", "cell": {"a": 4.209, "b": 5.958, "c": 12.636}, "sites": [["Ti", "4g", 0, 0.2444, 0], ["Ti", "8l", 0, 0.2531, 0.336], ["Mn", "2b", 0, 0.5, 0.5], ["Fe", "2c", 0.5, 0.5, 0], ["Fe", "4i", 0, 0, 0.1666], ["Fe", "4j", 0.5, 0, 0.3333]]}}, "notes_on_the_results": {"notes": ["Another structure of this formula, one from Alexandria in space group Cmmm, is level with the crystal, and has nearly the same volume.", "This is the lowest state found from 16 collinear starts. With the two compared states relaxed and with the full k-points, this state lies 46 meV per Mn or Fe atom below the state whose large Mn and Fe spins are parallel."]}, "run_times": {"relaxation_and_ground_state": ["The learned potential PET-OMat, first guess at the structure, which DFT may not use (12 atoms): 6 s on 4 vCPUs (AMD EPYC).", "r²SCAN single point, 8 runs (12 atoms): from 16 s (320 k-points, light settings) to 66 s (243 k-points, spin-polarised, light settings) on 4 vCPUs (Intel Xeon), summing to 5.8 min.", "r²SCAN single point, 11 runs (spin-polarised): from 9 s (12 atoms, 320 k-points, light settings) to 32 s (24 atoms, 160 k-points, light settings) on 16 vCPUs (Intel Xeon), summing to 2.6 min.", "r²SCAN relaxation, 3 runs (12 atoms): from 9 s (243 k-points, 4 steps) to 70 s (540 k-points, spin-polarised, 8 steps) on 16 vCPUs (Intel Xeon), summing to 1.7 min.", "r²SCAN single point (12 atoms, 243 k-points, spin-polarised, light settings): 95 s on 4 vCPUs (Intel Xeon).", "r²SCAN single point with band energies (12 atoms, 320 k-points, bands at 249 k-points): 21 s on 16 vCPUs (Intel Xeon).", "Together these used 1.7 vCPU-hours."]}}